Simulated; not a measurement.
{"formula": "CsLaCdO3", "space_group": "P2_1/m", "property": "relaxed structure and formation energy", "method": {"name": "r²SCAN", "program": "dft", "known_error": "On oxides and halides in our tests, it missed measured formation enthalpies by 0.07 eV per atom and volumes by 1% on average. Its competing phases and elements may have used any of our builds. Put on one zero, their energies agreed within 0.13 meV per atom in nine of ten, but about one magnetic run in fifty ended in another state."}, "notes": ["A learned potential took the relaxation's first steps, and DFT finished it. No distortion of lower symmetry was looked for, except any that an order of spins or orbitals brings, so the crystal may be unstable against one.", "The hull is built from a list of measured and predicted phases of these elements, in the same method. Most of those were relaxed by a learned potential and then loosely by DFT, which in a few left the potential's cell as it was.", "A label such as O1 counts that element's sites, in the structure's order.", "The formation energy is relative to bcc Cs, double hcp La, hcp Cd and O₂ molecules.", "Our list of phases has no other structure of this formula, so none was compared.", "The gap in r²SCAN is typically 20 to 30% too narrow, by our tests."], "structure": {"cell": {"a": 7.291, "b": 3.823, "c": 9.937, "beta": 107.53}, "sites": [["Cs", "2e", 0.157, 0.25, 0.1967], ["La", "2e", 0.3668, 0.25, 0.8444], ["Cd", "2e", 0.8268, 0.25, 0.4456], ["O", "2e", 0.0462, 0.25, 0.6419], ["O", "2e", 0.5673, 0.25, 0.2856], ["O", "2e", 0.6774, 0.25, 0.0115]], "relaxed_in": "r²SCAN", "before_relaxation": {"source": "a calculated one from the Alexandria database", "space_group": "P2_1/m", "cell": {"a": 7.404, "b": 3.85, "c": 10.118, "beta": 108.14}, "sites": [["Cs", "2e", 0.1634, 0.25, 0.2003], ["La", "2e", 0.3669, 0.25, 0.8471], ["Cd", "2e", 0.8292, 0.25, 0.4418], ["O", "2e", 0.0418, 0.25, 0.6443], ["O", "2e", 0.5687, 0.25, 0.2805], ["O", "2e", 0.6734, 0.25, 0.0108]]}}, "values": {"formation_energy_eV_per_atom": -2.211, "energy_above_hull_meV_per_atom": 76, "cohesive_energy_eV_per_atom": 4.58, "band_gap_eV": 2.65, "gap_is_direct": false, "least_direct_gap_eV": 2.7, "density_g_per_cm3": 5.44, "volume_Å3_per_atom": 22.01, "magnetic_order": "none", "dimensions_of_bonding": 3, "is_polar": false, "nearest_neighbours_Å": {"Cd–O": 2.07, "La–O": 2.37, "Cs–O": 2.85}, "neighbours": {"Cs": "6 O at 2.85 to 3.43 Å", "La": "6 O at 2.37 to 2.58 Å [LaO₆ octahedron, angles 77 to 103°]", "Cd": "4 O (1 at 2.07, 1 at 2.12 and 2 at 2.40 Å, the nearest two 166° apart) [CdO₄, with angles of 94, 95, 106 and 166°]", "O1": "3 Cd (1 at 2.12 and 2 at 2.40 Å), 1 La at 2.58 Å and 2 Cs at 3.14 Å", "O2": "1 Cd at 2.07 Å, 2 La at 2.43 Å and 1 Cs at 2.85 Å", "O3": "3 La (1 at 2.37 and 2 at 2.47 Å) and 3 Cs (2 at 3.30 and 1 at 3.43 Å)"}, "shortest_distances_of_other_pairs_Å": {"Cd–Cd": 3.09, "La–Cd": 3.39, "La–La": 3.66, "Cs–Cs": 3.82, "Cs–Cd": 3.94}, "lowest_mixture_of_other_formulas": [{"formula": "CsLaO2", "space_group": "P6_3/mmc", "share_of_atoms": 0.667, "formation_energy_eV_per_atom": -2.801, "structure_is_from": "the Materials Project"}, {"formula": "CdO", "space_group": "Fm-3m", "share_of_atoms": 0.333, "formation_energy_eV_per_atom": -1.257, "structure_is_from": "the Materials Project"}], "energy_above_that_mixture_meV_per_atom": 76}, "notes_on_the_results": {"notes": ["Through its 6 O, La shares edges with 4 La and 2 Cd, and a corner with 1 Cd. Through its 4 O, Cd shares edges with 2 La and 2 Cd, and corners with 1 La and 2 Cd (Cd–O–Cd 106°). That count leaves out Cs.", "No moments survive from a start with parallel spins.", "The band gap is indirect, from the zone-boundary point k = (0, 0, 0.5) to Γ. The least direct gap lies at Γ. Here k is in the reciprocal axes of the conventional cell."]}, "run_times": {"relaxation_and_ground_state": ["The learned potential PET-MAD, first guess at the structure, which DFT may not use (12 atoms): 12 s on 4 vCPUs (AMD EPYC).", "r²SCAN single point, 2 runs (12 atoms): 27 s (36 k-points, spin-polarised) and 34 s (140 k-points) on 4 vCPUs (Intel Xeon).", "r²SCAN relaxation (12 atoms, 36 k-points, 7 steps): 36 s on 4 vCPUs (Intel Xeon).", "r²SCAN single point with band energies (12 atoms, 36 k-points, bands at 100 k-points): 10 s on 16 vCPUs (Intel Xeon).", "r²SCAN single point with band energies, 2 runs (12 atoms, 36 k-points): 18 s (bands at 15 k-points) and 20 s (bands at 40 k-points) on 4 vCPUs (Intel Xeon).", "Together these used 12 vCPU-minutes."]}}